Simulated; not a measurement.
{"series": "exchange with a surface group, as the crystal changes (reaction: NH₃(g) + Cl* → NH₂* + HCl(g); face: (10-10); cover of the other sites: none; other atom's group: H)", "what_changes": "the crystal", "about": "These values are gathered from the members' own records, and the series may have further members that aren't given here. A pair of members is compared in the methods that have both. The methods disagree on it if two put it in opposite orders, each by more than any stated margin, and it's otherwise too close to tell if one is within that margin. Signs are counted likewise. A percentage is null where the mean size is within the margin. Agreement between methods doesn't show that they're right.", "quantities": [{"quantity": "the largest rise on the whole way from the reactants to the products, any desorption included, in eV", "methods_and_checks": ["Plane-wave PAW DFT on slabs in the DFT code, with no zero-point terms. A learned potential proposed the structures, r²SCAN+rVV10 converged them, and any other method is a single point on those. This sort of step hasn't been checked against measurements. Where 17 of our saddles' energies from the gas were set against experiments, mostly for small molecules on silicon and metals, r²SCAN+rVV10 was off by 0.38 eV on average (70% of their mean size), and too low in 16. On the same structures the error was 0.30 eV (55%) in rev-vdW-DF2, 0.28 eV (51%) in RPBE. RPBE has no dispersion term, so can put a state that dispersion binds, as it does a large adsorbed molecule, far too high. The methods' agreement is therefore also counted without it."], "members": [{"member": "GaN, at a surface Ga atom", "note": "Its own record lists a doubt. It counts from the gas bound at another site. Its largest rise ends at a product far above its lowest.", "r²SCAN+rVV10": 3.39, "HSE06-D3(BJ)": 3.44, "rev-vdW-DF2": 3.11, "RPBE": 2.65, "ωB97M-V": 3.38}, {"member": "InN, at a surface In atom", "note": "Its own record lists a doubt. It counts from the gas bound at another site.", "r²SCAN+rVV10": 2.7, "HSE06-D3(BJ)": 2.86, "rev-vdW-DF2": 2.45, "RPBE": 2.08}], "agreement": {"margin": 0.03, "all methods but RPBE": {"on_each_member's_sign": {"agree": 2, "disagree": 0}, "on_each_pair's_order": {"agree": 1, "disagree": 0}}, "all methods": {"on_each_member's_sign": {"agree": 2, "disagree": 0}, "on_each_pair's_order": {"agree": 1, "disagree": 0}}, "HSE06-D3(BJ) against r²SCAN+rVV10": {"on_each_member's_sign": {"agree": 2, "disagree": 0}, "on_each_pair's_order": {"agree": 1, "disagree": 0}, "mean_difference": 0.105, "mean_absolute_difference_as_percent_of_the_mean_size": 3.4, "mean_absolute_difference_in_changes_between_members_as_percent_of_their_mean_size": 15.9}, "rev-vdW-DF2 against r²SCAN+rVV10": {"on_each_member's_sign": {"agree": 2, "disagree": 0}, "on_each_pair's_order": {"agree": 1, "disagree": 0}, "mean_difference": -0.265, "mean_absolute_difference_as_percent_of_the_mean_size": 8.7, "mean_absolute_difference_in_changes_between_members_as_percent_of_their_mean_size": 4.3}, "RPBE against r²SCAN+rVV10": {"on_each_member's_sign": {"agree": 2, "disagree": 0}, "on_each_pair's_order": {"agree": 1, "disagree": 0}, "mean_difference": -0.68, "mean_absolute_difference_as_percent_of_the_mean_size": 22.3, "mean_absolute_difference_in_changes_between_members_as_percent_of_their_mean_size": 17.4}}}, {"quantity": "the adsorption energy, in eV", "methods_and_checks": ["Plane-wave PAW DFT on slabs in the DFT code, with no zero-point terms. A learned potential proposed the structures, r²SCAN+rVV10 converged them, and any other method is a single point on those. This sort of step hasn't been checked against measurements. Where 17 of our saddles' energies from the gas were set against experiments, mostly for small molecules on silicon and metals, r²SCAN+rVV10 was off by 0.38 eV on average (70% of their mean size), and too low in 16. On the same structures the error was 0.30 eV (55%) in rev-vdW-DF2, 0.28 eV (51%) in RPBE. RPBE has no dispersion term, so can put a state that dispersion binds, as it does a large adsorbed molecule, far too high. The methods' agreement is therefore also counted without it."], "members": [{"member": "GaN, at a surface Ga atom", "note": "Its own record lists a doubt. Its largest rise ends at a product far above its lowest.", "r²SCAN+rVV10": -1.9, "HSE06-D3(BJ)": -1.89, "rev-vdW-DF2": -1.74, "RPBE": -1.22, "ωB97M-V": -1.87}, {"member": "InN, at a surface In atom", "note": "Its own record lists a doubt.", "r²SCAN+rVV10": -1.72, "HSE06-D3(BJ)": -1.71, "rev-vdW-DF2": -1.57, "RPBE": -1.09}], "agreement": {"margin": 0.03, "all methods but RPBE": {"on_each_member's_sign": {"agree": 2, "disagree": 0}, "on_each_pair's_order": {"agree": 1, "disagree": 0}}, "all methods": {"on_each_member's_sign": {"agree": 2, "disagree": 0}, "on_each_pair's_order": {"agree": 1, "disagree": 0}}, "HSE06-D3(BJ) against r²SCAN+rVV10": {"on_each_member's_sign": {"agree": 2, "disagree": 0}, "on_each_pair's_order": {"agree": 1, "disagree": 0}, "mean_difference": 0.01, "mean_absolute_difference_as_percent_of_the_mean_size": 0.6, "mean_absolute_difference_in_changes_between_members_as_percent_of_their_mean_size": 0.0}, "rev-vdW-DF2 against r²SCAN+rVV10": {"on_each_member's_sign": {"agree": 2, "disagree": 0}, "on_each_pair's_order": {"agree": 1, "disagree": 0}, "mean_difference": 0.155, "mean_absolute_difference_as_percent_of_the_mean_size": 8.6, "mean_absolute_difference_in_changes_between_members_as_percent_of_their_mean_size": 5.6}, "RPBE against r²SCAN+rVV10": {"on_each_member's_sign": {"agree": 2, "disagree": 0}, "on_each_pair's_order": {"agree": 1, "disagree": 0}, "mean_difference": 0.655, "mean_absolute_difference_as_percent_of_the_mean_size": 36.2, "mean_absolute_difference_in_changes_between_members_as_percent_of_their_mean_size": 27.8}}}, {"quantity": "the reaction energy, in eV", "methods_and_checks": ["Plane-wave PAW DFT on slabs in the DFT code, with no zero-point terms. A learned potential proposed the structures, r²SCAN+rVV10 converged them, and any other method is a single point on those. This sort of step hasn't been checked against measurements. Where 17 of our saddles' energies from the gas were set against experiments, mostly for small molecules on silicon and metals, r²SCAN+rVV10 was off by 0.38 eV on average (70% of their mean size), and too low in 16. On the same structures the error was 0.30 eV (55%) in rev-vdW-DF2, 0.28 eV (51%) in RPBE. RPBE has no dispersion term, so can put a state that dispersion binds, as it does a large adsorbed molecule, far too high. The methods' agreement is therefore also counted without it."], "members": [{"member": "GaN, at a surface Ga atom", "note": "Its own record lists a doubt. Its largest rise ends at a product far above its lowest.", "r²SCAN+rVV10": 0.98, "HSE06-D3(BJ)": 1.09, "rev-vdW-DF2": 0.86, "RPBE": 0.94, "ωB97M-V": 1.02}, {"member": "InN, at a surface In atom", "note": "Its own record lists a doubt.", "r²SCAN+rVV10": 0.98, "HSE06-D3(BJ)": 1.15, "rev-vdW-DF2": 0.88, "RPBE": 0.99}], "agreement": {"margin": 0.03, "all methods but RPBE": {"on_each_member's_sign": {"agree": 2, "disagree": 0}, "on_each_pair's_order": {"agree": 0, "disagree": 0, "too_close_to_tell": 1}}, "all methods": {"on_each_member's_sign": {"agree": 2, "disagree": 0}, "on_each_pair's_order": {"agree": 0, "disagree": 0, "too_close_to_tell": 1}}, "HSE06-D3(BJ) against r²SCAN+rVV10": {"on_each_member's_sign": {"agree": 2, "disagree": 0}, "on_each_pair's_order": {"agree": 0, "disagree": 0, "too_close_to_tell": 1}, "mean_difference": 0.14, "mean_absolute_difference_as_percent_of_the_mean_size": 14.3, "mean_absolute_difference_in_changes_between_members_as_percent_of_their_mean_size": null}, "rev-vdW-DF2 against r²SCAN+rVV10": {"on_each_member's_sign": {"agree": 2, "disagree": 0}, "on_each_pair's_order": {"agree": 0, "disagree": 0, "too_close_to_tell": 1}, "mean_difference": -0.11, "mean_absolute_difference_as_percent_of_the_mean_size": 11.2, "mean_absolute_difference_in_changes_between_members_as_percent_of_their_mean_size": null}, "RPBE against r²SCAN+rVV10": {"on_each_member's_sign": {"agree": 2, "disagree": 0}, "on_each_pair's_order": {"agree": 0, "disagree": 0, "too_close_to_tell": 1}, "mean_difference": -0.015, "mean_absolute_difference_as_percent_of_the_mean_size": 2.6, "mean_absolute_difference_in_changes_between_members_as_percent_of_their_mean_size": null}}}]}